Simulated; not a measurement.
{"formula": "Ag2CdSiTeSe3", "space_group": "Cm", "property": "Seebeck coefficient against doping and temperature", "of": {"carriers": "electrons"}, "method": {"name": "Boltzmann equation at a constant relaxation time, on r²SCAN's bands with spin–orbit coupling and without rVV10", "program": "The DFT code and BoltzTraP2 26.3.1", "known_error": "In our tests on 18 doped crystals with gaps under 1 eV in r²SCAN, it missed 76 measured coefficients by 24 μV/K in the median, and nine in ten by under 100."}, "notes": ["BoltzTraP2 interpolated the bands from 458 k-points that symmetry leaves distinct, and misses further points near the edges by about 1 meV.", "Each mass is that of one parabolic band with as many electrons and the same conductivity or Seebeck coefficient. Those are of the electrons alone, and count the undoped crystal's own among them.", "The values without an axis are for grains of all orientations side by side. In so low a symmetry the axes are the conductivity's principal ones, which are found anew at each doping and temperature.", "While one sign of carrier conducts, the coefficient depends on how the relaxation time changes with energy, and not on its length. The second set of values has scattering in proportion to the density of states, which in doped crystals missed measurements by more, nearly always falling short, and sometimes had the wrong sign.", "Doping only moves the Fermi level in the static crystal's bands, which is crude at 10²¹ per cm³. Phonon drag and polarons are left out, and whether the crystal can be so doped or so heated isn't calculated.", "The remaining notes are on the crystal's structure and ground state.", "r²SCAN+rVV10 puts Cu's and Ag's filled d levels too high, so such a compound's gap is typically 0.6 to 1.1 eV too narrow, and can close."], "caution": "Some of these results are doubtful; see the notes after them.", "structure": {"cell": {"a": 8.453, "b": 8.272, "c": 7.328, "beta": 124.04}, "sites": [["Ag", "4b", 0, 0.2284, 0], ["Cd", "2a", 0.4725, 0, 0.4823], ["Si", "2a", 0.965, 0, 0.4795], ["Te", "2a", 0.3234, 0, 0.7419], ["Se", "2a", 0.8543, 0, 0.7006], ["Se", "4b", 0.3675, 0.2787, 0.2518]], "relaxed_in": "r²SCAN+rVV10", "starting_structure": "a calculated one from the Open Quantum Materials Database"}, "values": {"net_doping_per_cm3": [1e+18, 1e+19, 1e+20, 1e+21], "seebeck_coefficient_microvolt_per_K": {"300 K": [-228, -81, -24, null], "600 K": [-320, -146, -51, null], "900 K": [-316, -196, -82, null]}, "seebeck_coefficient_with_scattering_by_density_of_states_microvolt_per_K": {"300 K": [-177, -43, -2, null], "600 K": [-260, -90, -2, null], "900 K": [-290, -130, -8, null]}, "seebeck_coefficient_by_axis_microvolt_per_K": {"best conducting": {"300 K": [-228, -81, -25, null], "600 K": [-320, -146, -55, null], "900 K": [-273, -198, -90, null]}, "second": {"300 K": [-228, -80, -24, null], "600 K": [-320, -145, -50, null], "900 K": [-342, -195, -80, null]}, "third": {"300 K": [-228, -81, -22, null], "600 K": [-321, -146, -47, null], "900 K": [-342, -195, -75, null]}}, "conductivity_over_relaxation_time_1e18_per_ohm_m_s": {"300 K": [0.21, 1.9, 12, null], "600 K": [0.19, 1.7, 11, null], "900 K": [0.23, 1.6, 11, null]}, "conductivity_over_relaxation_time_by_axis_1e18_per_ohm_m_s": {"best conducting": {"300 K": [0.23, 2.0, 13, null], "600 K": [0.2, 1.9, 13, null], "900 K": [0.25, 1.7, 12, null]}, "second": {"300 K": [0.21, 1.9, 12, null], "600 K": [0.19, 1.7, 12, null], "900 K": [0.22, 1.6, 11, null]}, "third": {"300 K": [0.19, 1.7, 10, null], "600 K": [0.17, 1.6, 10, null], "900 K": [0.2, 1.4, 9.6, null]}}, "undoped_seebeck_coefficient_microvolt_per_K": {"600 K": -385, "900 K": -256}, "undoped_seebeck_coefficient_with_scattering_by_density_of_states_microvolt_per_K": {"600 K": -543, "900 K": -348}, "undoped_seebeck_coefficient_by_axis_microvolt_per_K": {"best conducting": {"600 K": -196, "900 K": -120}, "second": {"600 K": -519, "900 K": -350}, "third": {"600 K": -519, "900 K": -355}}, "undoped_conductivity_over_relaxation_time_1e18_per_ohm_m_s": {"600 K": 0.0076, "900 K": 0.12}, "undoped_conductivity_over_relaxation_time_by_axis_1e18_per_ohm_m_s": {"best conducting": {"600 K": 0.0095, "900 K": 0.15}, "second": {"600 K": 0.0071, "900 K": 0.11}, "third": {"600 K": 0.0064, "900 K": 0.1}}, "undoped_carriers_of_each_sign_per_cm3": {"600 K": 3.4e+16, "900 K": 6.3e+17}, "fermi_level_above_the_conduction_band_bottom_eV": {"300 K": [0.01, 0.12, 0.44, null], "600 K": [-0.06, 0.1, 0.43, null], "900 K": [-0.13, 0.06, 0.41, null]}, "conductivity_mass_in_electron_masses": {"300 K": [0.13, 0.15, 0.24, null], "600 K": [0.15, 0.16, 0.25, null], "900 K": [0.17, 0.18, 0.26, null]}, "seebeck_mass_in_electron_masses": {"300 K": [0.12, 0.13, 0.17, null], "600 K": [0.13, 0.14, 0.18, null], "900 K": [0.14, 0.14, 0.21, null]}, "highest_power_factor_over_relaxation_time_1e10_W_per_m_K2_s": {"300 K": 1.3, "600 K": 3.7, "900 K": 8.6}, "doping_at_that_power_factor_per_cm3": {"300 K": 4e+18, "600 K": 1e+19, "900 K": 1e+20}, "seebeck_coefficient_at_that_power_factor_microvolt_per_K": {"300 K": -132, "600 K": -136, "900 K": -77}, "with_a_coefficient_of_at_least_100_microvolt_per_K": {"highest_power_factor_over_relaxation_time_1e10_W_per_m_K2_s": {"900 K": 6.9}, "doping_at_that_power_factor_per_cm3": {"900 K": 5e+19}, "seebeck_coefficient_at_that_power_factor_microvolt_per_K": {"900 K": -100}}, "gap_of_these_bands_eV": 0.69}, "ground_state": {"method": "r²SCAN+rVV10", "program": "dft", "energy_above_hull_meV_per_atom": 62, "magnetic_order": "none"}, "notes_on_the_results": {"notes": ["The undoped crystal's own electrons and holes change the coefficient by 10 μV/K or more up to 10¹⁸ per cm³ at 900 K, and the second set's often at heavier doping and lower temperature too. Those values hang on the gap, and on giving electrons and holes the same relaxation time. r²SCAN usually makes a gap too narrow. HSE06 gives these bands a gap of 1.20 eV.", "The bands have a gap of 0.69 eV, against a gap of 0.70 eV without spin–orbit coupling.", "Within 0.3 eV of their bottom, the conduction bands have minima at Γ (one valley).", "The undoped values hang on the gap, and the coefficient above all on the assumption that electrons and holes have the same relaxation time. At 600 K they hold only for a perfect crystal, since a real one's defects can outnumber so few carriers. At 300 K the gap is too wide for the sums to give them.", "A null Seebeck coefficient at one doping is where the Fermi level would lie over 0.5 eV beyond the gap, which wasn't calculated.", "The highest power factor is sought among the dopings of 10¹⁷ to 10²¹ per cm³ that give the coefficient the carriers' own sign, and leave the Fermi level within 0.5 eV of the gap. At 900 K it is still rising at one of those limits. At 900 K its coefficient is under 100 μV/K in size, so the carriers' own conduction of heat would leave a poor thermoelectric."]}, "run_times": {"this_property": ["r²SCAN single point, 2 runs (8 atoms): 11 s (45 k-points) and 22 s (180 k-points) on 4 vCPUs (AMD EPYC).", "r²SCAN single point with band energies (8 atoms, 120 k-points, bands at 195 k-points): 22 s on 16 vCPUs (AMD EPYC).", "r²SCAN single point with band energies, 2 runs (8 atoms, 120 k-points, bands at 15 k-points): 28 to 32 s each on 4 vCPUs (Intel Xeon).", "r²SCAN+SOC single point with band energies, 4 runs (8 atoms, 100 k-points): from 23 s (bands at 33 k-points) to 70 s (bands at 232 k-points) on 16 vCPUs (AMD EPYC), summing to 3.0 min.", "BoltzTraP2, band interpolation and Boltzmann transport (8 atoms, 10 bands, 458 irreducible k-points): 32 s on 4 vCPUs (AMD EPYC).", "BoltzTraP2, band interpolation and search for valleys (8 atoms, 10 bands, 458 irreducible k-points): 25 s on 4 vCPUs (AMD EPYC).", "Together these used 64 vCPU-minutes."]}}